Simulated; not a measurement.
{"formula": "CaWO4", "space_group": "I4_1/a", "property": "the optical frequencies, with the atoms that move in each", "method": {"name": "lattice dynamics at Γ, starting from the crystal as relaxed in r²SCAN0", "program": "our DFT code", "run_in": "r²SCAN0", "as_run": ["Our DFT code calculated the vibrations at Γ by perturbation theory in r²SCAN0, for the relaxed crystal. The force constants come from a coarser k-mesh than usual, and are corrected by the change that r²SCAN shows between the two."], "in_general": "The harmonic frequencies at the zone centre of the primitive cell are calculated in the ground state's own method and magnetic order, for a metal or an insulator. They leave out the longitudinal shift, anharmonicity and the rest of the zone, so they can't show that a crystal is stable. Against 15 or more crystals' measurements, r²SCAN's and HSE06's highest frequency was typically 2 or 3% off, more if soft. Our DFT code gives the force constants, or VASP the forces on displaced atoms, from which our own scripts take them. The scripts impose the crystal's symmetry and the acoustic sum rule, and find the modes."}, "notes": ["Our DFT code calculated the vibrations at Γ by perturbation theory in r²SCAN0, for the relaxed crystal. The force constants come from a coarser k-mesh than usual, and are corrected by the change that r²SCAN shows between the two."], "values": {"lowest_optical_vibration_at_Γ_in_cm⁻¹": 87, "highest_vibration_at_Γ_without_the_longitudinal_shift_in_cm⁻¹": 967}, "structure": {"origin_choice": 2, "cell": {"a": 5.222, "c": 11.285}, "sites": [["Ca", "4a", 0, 0.25, 0.125], ["W", "4b", 0, 0.25, 0.625], ["O", "16f", 0.1533, 0.01, 0.7107]], "relaxed_in": "r²SCAN0", "starting_structure": "a measured one from the Crystallography Open Database"}, "notes_on_the_results": {"notes": ["Optical vibrations at Γ in cm⁻¹, each with the element that has the largest share of its kinetic energy: 87 (84% W), 122 (×2, 81% W), 149 (×2, 95% O), 182 (63% Ca), 201 (×2, 94% Ca), 207 (×2, 84% Ca), 223 (100% O), 229 (95% Ca), 247 (76% O), 279 (100% O), 287 (×2, 94% O), 317 (×2, 90% O), 343 (96% O), 346 (100% O), 421 (97% O), 421 (×2, 96% O), 452 (97% O), 457 (100% O), 807 (90% O), 818 (×2, 87% O), 823 (×2, 89% O), 868 (87% O), 961 (100% O), 967 (100% O). In a polar crystal these are the transverse frequencies.", "Each element's frequency in cm⁻¹, if one of its atoms moved in every primitive cell, all in step, with the other atoms held, as a root mean square over sites and directions: Ca 207, W 308 and O 548. The root mean square of all the frequencies at Γ, with the three acoustic ones as zero, is 472 cm⁻¹."]}, "run_times": {"this_calculation": ["Our DFT code, r²SCAN0 DFPT Γ-point phonons with their ground state (12 atoms, 32 k-points): 6.0 min on 16 vCPUs (Intel Xeon).", "Our DFT code, r²SCAN DFPT Γ-point phonons with their ground state, 2 runs (12 atoms): 2.9 min (32 k-points) and 3.5 min (75 k-points) on 16 vCPUs (Intel Xeon).", "Together these used 3.3 vCPU-hours."]}}